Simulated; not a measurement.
{"formula": "YMnAlO5", "space_group": "Pbam", "property": "refractive index and optical absorption", "method": {"name": "r²SCAN+U by independent particles, moved to HSE06's gap, without excitons, local fields, phonons or spin–orbit coupling", "program": "dft", "known_error": "We have no test on magnets, and in our tests on 54 other crystals with direct gaps over 1.2 eV, it missed the refractive index measured below the gap by 3% on average."}, "notes": ["In a magnet one shift for all transitions is crude, and those within an ion's own shell, which colour many such crystals, are missing.", "The onsets share the error of HSE06's gap. In our tests on 44 magnetic insulators of 3d metals, HSE06 missed the measured gap, mostly an edge of absorption, by 0.7 eV on average, and was usually too wide.", "The remaining notes are on the crystal's structure and ground state.", "In our tests on oxides, the gap in r²SCAN with a U missed measured ones by 0.5 eV on average, and was about as often too wide as too narrow.", "r²SCAN+U can choose the wrong magnetic order, or give one to a crystal that really has none."], "structure": {"cell": {"a": 7.208, "b": 8.365, "c": 5.587}, "sites": [["Y", "4g", 0.1339, 0.331, 0], ["Mn", "4e", 0, 0, 0.2551], ["Al", "4h", 0.1067, 0.6419, 0.5], ["O", "4f", 0, 0.5, 0.2797], ["O", "4g", 0.1614, 0.0557, 0], ["O", "4h", 0.1587, 0.0704, 0.5], ["O", "8i", 0.1041, 0.791, 0.2521]], "relaxed_in": "r²SCAN+U (U = 1.7 eV on Mn)", "starting_structure": "a guess, made by putting other elements into another crystal's structure, and relaxing or resizing it with learned potentials"}, "values": {"refractive_index_at_long_wavelengths": 2.11, "electronic_permittivity": 4.46, "refractive_index_at_589_nm": 2.18, "refractive_index_at_589_nm_by_polarisation": {"along a": 2.11, "along b": 2.24, "along c": 2.19}, "birefringence_at_long_wavelengths": 0.108, "birefringence_at_589_nm": 0.132, "abbe_number": 21, "onset_of_direct_absorption_at_1_per_μm_eV": 3.99, "onset_above_band_gap_eV": 0.21, "onset_of_direct_absorption_at_10_per_μm_eV": 4.17, "direct_absorption_at_589_nm_per_μm": 0, "efficiency_of_an_ideal_solar_cell_0.5_μm_thick_by_direct_absorption_percent": 0.1}, "ground_state": {"method": "r²SCAN+U", "program": "dft", "energy_above_hull_meV_per_atom": 0, "magnetic_order": "antiferromagnetic"}, "notes_on_the_results": {"notes": ["Every transition is moved up by 1.11 eV, which makes the least direct gap 3.82 eV, as in HSE06. The band gap in HSE06 is 3.78 eV, and without phonons nothing is absorbed between the two.", "The transition across r²SCAN+U's least direct gap is weak: its Kane energy 2|p|²/m is 0.01 eV, as a mean over polarisations (0.04 along a, 0.00 along b and 0.00 along c). That is summed over the 2 transitions within about 0.03 eV of the lowest. The first transition at that point whose mean Kane energy is 1 eV or more lies 1.19 eV higher.", "Some polarisation reaches 1 per μm at 3.92 eV, and at 4.07 eV all of them do, a spread of 0.15 eV. By axis, it is first reached at 4.01 eV along a, 3.92 eV along b and 4.07 eV along c.", "Up to 11 eV, the mean ε₂, smoothed, has peaks of 4.4 at 5.1 eV, 4.6 at 6.2 eV, 3.2 at 7.6 eV and 4.2 at 10.0 eV."]}, "run_times": {"this_property": ["HSE06 single point with band energies (64 atoms, 12 k-points, bands at 6 k-points, spin-polarised): 5.2 min on 32 vCPUs (AMD EPYC).", "r²SCAN+U single point with independent-particle optics, 2 runs (64 atoms, 64 k-points, spin-polarised): 6.3 min (1 k-point for the optics, 171 empty bands) and 78 min (240 empty bands) on 16 vCPUs (AMD EPYC).", "Together these used 25 vCPU-hours."]}}